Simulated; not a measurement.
{"formula": "TiRh", "space_group": "P4/mmm", "property": "sound speeds, the Debye temperature, and rough estimates of the thermal conductivity", "method": {"name": "Christoffel's equation for sound, starting from the crystal as relaxed in vdW-DF2", "program": "VASP 6.6.1", "run_in": "vdW-DF2", "by_quantity": ["Debye temperature, longitudinal speed of sound, transverse speed of sound: vdW-DF2, from the elastic constants"], "in_general": "The elastic constants, from strained cells in the ground state's own method, give the speeds and the Debye temperature. Cahill's model gives the conductivity of a glass, and Slack's formula a rough one for the crystal, with no scattering calculated and the anharmonicity guessed from Poisson's ratio. In our test on 51 measured crystals, with r²SCAN's elastic constants, Slack's was typically off by a factor of 2.6, either way. The ground state's own program gives the stresses. Our own scripts fit the elastic constants to them, and apply the published formulas."}, "structure": {"cell": {"a": 3.031, "c": 3.471}, "sites": [["Ti", "1a", 0, 0, 0], ["Rh", "1d", 0.5, 0.5, 0.5]], "relaxed_in": "vdW-DF2", "starting_structure": "a calculated one from the Materials Project"}, "values": {"longitudinal_sound_speed_of_a_polycrystal_in_km/s": 5.16, "shear_sound_speed_of_a_polycrystal_in_km/s": 2.11, "Debye_mean_of_the_sound_speeds_in_km/s": 2.39, "highest_sound_speed_in_any_direction_in_km/s": 5.2, "lowest_sound_speed_in_any_direction_in_km/s": 2.07, "acoustic_impedance_of_a_polycrystal_in_MRayl": 40.5, "Debye_temperature_from_the_elastic_constants_in_K": 282, "least_lattice_thermal_conductivity_at_300_K_by_Cahill's_model_in_W/(m_K)": 0.74, "lattice_thermal_conductivity_at_300_K_by_Slack's_formula_in_W/(m_K)": null}, "notes_on_the_results": {"notes": ["Sound, from the elastic constants by VASP's vdW-DF2: in a polycrystal 5.16 km/s lengthwise and 2.11 in shear, from a bulk modulus of 163 GPa, a shear modulus of 34.9 GPa and a density of 7.85 g/cm³. Its acoustic impedance is 40.5 MRayl.", "The three waves' speeds in km/s are 5.11, 2.14 and 2.14 along a; 5.20, 2.14 and 2.14 along c. Over all directions they range from 2.07 to 5.20.", "Debye temperature: 282 K, from a mean speed of 2.39 km/s, which is over the single crystal's directions and weights the slowest waves most.", "Cahill's model gives 0.74 W/(m K) at 300 K for the conductivity that its lattice would have as a glass, which is roughly the least that it could have.", "In vdW-DF2 it is a metal, whose electrons carry and scatter heat, so Slack's estimate is left out."]}, "run_times": {"this_calculation": ["The learned potential PET-OMat, finite-difference Hessian to precondition DFT's relaxation, 4 runs (2 atoms): 1 s each on 4 vCPUs (AMD EPYC), summing to 4 s.", "VASP, vdW-DF2 relaxation in a fixed cell for the elastic constants, 4 runs (2 atoms, 17,496 k-points, 1 step): 3.2 to 23 min each on 16 vCPUs, summing to 49 min.", "Together these used 13 vCPU-hours."]}}